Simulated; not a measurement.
{"series": "Ions by the loss of CO from MBr(CO)4, in the gas", "what_changes": "the central atom, M", "about": "These values are gathered from the members' own records, and the series may have further members that aren't given here. A pair of members is compared in the methods that have both. The methods disagree on it if two put it in opposite orders, each by more than any stated margin, and it's otherwise too close to tell if one is within that margin. Signs are counted likewise. A percentage is null where the mean size is within the margin. Agreement between methods doesn't show that they're right.", "quantities": [{"quantity": "the threshold at 0 K of dissociative ionisation, in eV", "methods_and_checks": ["A threshold is the least energy that an electron has to bring for the parts at rest, with no barrier or resonance calculated, and a negative one means that the step gives out energy. Single points in PySCF, in a triple-zeta basis with diffuse functions (quadruple zeta for CCSD(T)), on ωB97X-D3(BJ) structures, with a shared spin–orbit shift and, unless the value is vertical, zero-point energy. A member may never have been made. Each ion has the lowest form that any start reached. Other isomers weren't searched for, and may lie lower. The check that follows covers only the members that are marked as within it. On 16 measured thresholds of dissociative ionisation (of halomethanes, three hydrides and three carbonyls), ωB97M-V is off by a mean of 0.25 eV (2.1%), which passes the limit of 3% that was set beforehand, as do its trends."], "members": [{"member": "e⁻ + MoBr(CO)4 → MoBr(CO)3⁺ + CO + 2 e⁻", "note": "ωB97M-V lies 0.43 eV outside the other functionals' range for this value, so the main value is unsure. In smaller compounds of transition metals where it did so, CCSD(T) usually lay towards the others.", "ωB97M-V": 9.1, "PBE0-D3(BJ)": 9.54, "r²SCAN-D4": 9.66, "B2GP-PLYP-D3(BJ)": 9.57}, {"member": "e⁻ + MnBr(CO)4 → MnBr(CO)3⁺ + CO + 2 e⁻", "note": "ωB97M-V lies 0.60 eV outside the other functionals' range for this value, so the main value is unsure. In smaller compounds of transition metals where it did so, CCSD(T) usually lay towards the others.", "ωB97M-V": 7.69, "PBE0-D3(BJ)": 8.3, "r²SCAN-D4": 9.53, "B2GP-PLYP-D3(BJ)": 8.96}, {"member": "e⁻ + FeBr(CO)4 → FeBr(CO)3⁺ + CO + 2 e⁻", "note": "ωB97M-V lies 0.52 eV outside the other functionals' range for this value, so the main value is unsure. In smaller compounds of transition metals where it did so, CCSD(T) usually lay towards the others.", "ωB97M-V": 8.35, "PBE0-D3(BJ)": 8.87, "r²SCAN-D4": 9.9, "B2GP-PLYP-D3(BJ)": 9.69}, {"member": "e⁻ + RuBr(CO)4 → RuBr(CO)3⁺ + CO + 2 e⁻", "ωB97M-V": 8.94, "PBE0-D3(BJ)": 9.15, "r²SCAN-D4": 9.2, "B2GP-PLYP-D3(BJ)": 9.18}], "agreement": {"margin": 0.05, "all methods": {"on_each_member's_sign": {"agree": 4, "disagree": 0}, "on_each_pair's_order": {"agree": 3, "disagree": 3}}, "PBE0-D3(BJ) against ωB97M-V": {"on_each_member's_sign": {"agree": 4, "disagree": 0}, "on_each_pair's_order": {"agree": 6, "disagree": 0}, "mean_difference": 0.445, "mean_absolute_difference_as_percent_of_the_mean_size": 5.2, "mean_absolute_difference_in_changes_between_members_as_percent_of_their_mean_size": 26.6}, "r²SCAN-D4 against ωB97M-V": {"on_each_member's_sign": {"agree": 4, "disagree": 0}, "on_each_pair's_order": {"agree": 3, "disagree": 3}, "mean_difference": 1.05, "mean_absolute_difference_as_percent_of_the_mean_size": 12.4, "mean_absolute_difference_in_changes_between_members_as_percent_of_their_mean_size": 118.9}, "B2GP-PLYP-D3(BJ) against ωB97M-V": {"on_each_member's_sign": {"agree": 4, "disagree": 0}, "on_each_pair's_order": {"agree": 4, "disagree": 2}, "mean_difference": 0.83, "mean_absolute_difference_as_percent_of_the_mean_size": 9.7, "mean_absolute_difference_in_changes_between_members_as_percent_of_their_mean_size": 85.1}}}, {"quantity": "the threshold at 0 K of dissociative attachment, with the electron on what remains, in eV", "methods_and_checks": ["A threshold is the least energy that an electron has to bring for the parts at rest, with no barrier or resonance calculated, and a negative one means that the step gives out energy. Single points in PySCF, in a triple-zeta basis with diffuse functions (quadruple zeta for CCSD(T)), on ωB97X-D3(BJ) structures, with a shared spin–orbit shift and, unless the value is vertical, zero-point energy. A member may never have been made. Each ion has the lowest form that any start reached. Other isomers weren't searched for, and may lie lower. Thresholds of attachment aren't checked against measurements."], "members": [{"member": "e⁻ + MoBr(CO)4 → MoBr(CO)3⁻ + CO", "ωB97M-V": -2.27, "PBE0-D3(BJ)": -2.3, "r²SCAN-D4": -2.33, "B2GP-PLYP-D3(BJ)": -2.59}, {"member": "e⁻ + MnBr(CO)4 → MnBr(CO)3⁻ + CO", "note": "The double hybrid lies 0.82 eV outside the other functionals' range for this value. Either side may be wrong, as where one determinant describes a species badly. In the reference determinant of B2GP-PLYP-D3(BJ), MnBr(CO)3⁻ is a mixture of spins (⟨S²⟩ is 1.73, against 0.75 for a pure doublet), which makes B2GP-PLYP-D3(BJ) less sure.", "ωB97M-V": -1.0, "PBE0-D3(BJ)": -1.07, "r²SCAN-D4": -1.12, "B2GP-PLYP-D3(BJ)": -0.18}, {"member": "e⁻ + FeBr(CO)4 → FeBr(CO)3⁻ + CO", "note": "The double hybrid lies 0.91 eV outside the other functionals' range for this value. Either side may be wrong, as where one determinant describes a species badly. In the reference determinant of B2GP-PLYP-D3(BJ), FeBr(CO)3⁻ is a mixture of spins (⟨S²⟩ is 3.02, against 2.00 for a pure triplet), which makes B2GP-PLYP-D3(BJ) less sure.", "ωB97M-V": -1.64, "PBE0-D3(BJ)": -1.66, "r²SCAN-D4": -1.66, "B2GP-PLYP-D3(BJ)": -0.73}, {"member": "e⁻ + RuBr(CO)4 → RuBr(CO)3⁻ + CO", "ωB97M-V": -1.67, "PBE0-D3(BJ)": -1.62, "r²SCAN-D4": -1.67, "B2GP-PLYP-D3(BJ)": -2.03}], "agreement": {"margin": 0.05, "all methods": {"on_each_member's_sign": {"agree": 4, "disagree": 0}, "on_each_pair's_order": {"agree": 5, "disagree": 0, "too_close_to_tell": 1}}, "PBE0-D3(BJ) against ωB97M-V": {"on_each_member's_sign": {"agree": 4, "disagree": 0}, "on_each_pair's_order": {"agree": 5, "disagree": 0, "too_close_to_tell": 1}, "mean_difference": -0.0175, "mean_absolute_difference_as_percent_of_the_mean_size": 2.6, "mean_absolute_difference_in_changes_between_members_as_percent_of_their_mean_size": 9.6}, "r²SCAN-D4 against ωB97M-V": {"on_each_member's_sign": {"agree": 4, "disagree": 0}, "on_each_pair's_order": {"agree": 5, "disagree": 0, "too_close_to_tell": 1}, "mean_difference": -0.05, "mean_absolute_difference_as_percent_of_the_mean_size": 3.0, "mean_absolute_difference_in_changes_between_members_as_percent_of_their_mean_size": 10.4}, "B2GP-PLYP-D3(BJ) against ωB97M-V": {"on_each_member's_sign": {"agree": 4, "disagree": 0}, "on_each_pair's_order": {"agree": 5, "disagree": 0, "too_close_to_tell": 1}, "mean_difference": 0.263, "mean_absolute_difference_as_percent_of_the_mean_size": 36.6, "mean_absolute_difference_in_changes_between_members_as_percent_of_their_mean_size": 128.9}}}]}